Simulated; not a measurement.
{"property": "hyperfine couplings of a paramagnetic defect, as ESR and ENDOR would see them", "host": "silicon", "formula": "Si", "defect": "In on a site of Si next to S on a site of Si", "symbol": "In_Si–S_Si", "charge": 0, "spin_S": "1/2", "method": "Every coupling is calculated by DFT, and not measured, in the plane-wave PAW program VASP 6.6.1 (a patched build), with the tensors as in Szász, Hornos, Marsman and Gali (Phys. Rev. B 88, 075202). Each is under its method's name: the screened hybrid HSE06; DD-PBE0, an unscreened hybrid with a share of 1/ε∞ = 0.089 of exact exchange (with ε∞ from HSE06 in our DFT code); the meta-GGA r²SCAN; or the GGA PBEsol. With less exact exchange a trapped carrier tends to spread further. The cell has 216 sites, on r²SCAN's lattice from our DFT code, with the Γ point alone, a cutoff of 280 eV and the PAW files In, S_GW and Si_GW. The starting structure and the spin came from an earlier search over sites, shapes and spins, in r²SCAN and HSE06 in our DFT code. HSE06 relaxed it at that spin, aiming at forces under 0.05 eV/Å. Each method was then made self-consistent at that one structure and spin, from HSE06's orbitals. To show the one k-point's error, which is probably smaller in the hybrids, PBEsol was also run on a 2×2×2 Monkhorst–Pack mesh. It leaves out the frozen core's polarisation at In, S and Si. No quadrupole coupling is given for In, as the field gradient there depends too much on the PAW file or on spin–orbit coupling. The calculation is scalar-relativistic, with no spin–orbit coupling, and so has no g shift and no orbital term. It has no vibrations either. Nuclear spins, moments and abundances are from EasySpin's table, after Stone (IAEA INDC(NDS)-0658 and 0650).", "lab_check": "For nuclei other than transition-metal guests' own, the method passed its check against 73 measured couplings of 45 centres: HSE06's median error in a coupling's size was 7%, with 65 within 30%. DD-PBE0's was 7%, r²SCAN's 10% and PBEsol's 19%. HSE06's median error in 16 measured quadrupole couplings' sizes was 8%, and 58 of 71 centres had the point group of their source's model. Signs weren't checked, and many of the measured values were read from abstracts or from others' tables. Another 8 measured centres have no finished calculation.", "known_error": "In tests in HSE06 on a few centres, the largest coupling of the atom with the most spin changed by up to 7% in a cell twice as large (5 centres, in SiC, AlN, Si₃N₄ and HfO₂), by up to 3% with a higher cutoff and finer grids (9 centres), and by under 1% when relaxed further (10). In the first two of those tests, weaker couplings changed by up to 11% and 6%. All of those were at the Γ point. For five more centres in smaller cells of InGaZnO₄, In₂O₃ and ZnO, three of them at a mean-value point, the higher cutoff and finer grids changed none by over 4%. In narrower gaps the spin reaches further, and the errors are larger: for Se⁺ in Si, in PBEsol, 512 sites on a mesh changed the nearest Si's coupling by about 20%, and a weaker one by over a factor of two. Each PAW file was tested on a few small radicals or free ions, against all-electron X2C in PySCF in the same functional, with the coupling's operator by our own code. Each isotope below has VASP's error in a for the worst test with s-like spin, and for the worst with pure p or d spin, whose a comes from polarisation alone, where there was such a test. Those errors are percentages of the all-electron HSE06 value, and a positive one lies on the side away from zero. With p or d spin, much of r²SCAN's and PBEsol's difference from HSE06 in a is this error in the core's treatment, so b and the atoms' spins compare the functionals more fairly. The field gradients weren't tested in that way. Quadrupole couplings of B, Zn, Ga, Ge and In may be somewhat off. Searching 61 defects again, with three times the random moves, found a lower state at 7 of their 183 stable charges (4%).", "definitions": "Couplings are for H = S·A·I, with the state's whole spin S, and include the sign of the isotope's magnetic moment. The isotropic part a is the contact term. The axial part b is half of the dipolar principal value of largest size, so an axial tensor has a + 2b along its axis and a − b across it. At g = 2, 28.0 MHz splits a line by 1 mT. Vzz is the electric field gradient's principal value of largest size, and η is |Vxx − Vyy|/|Vzz|. In the methods other than HSE06, b and Vzz are from the principal values whose axes lie nearest to HSE06's. An atom's spin is the net spin, in electrons, of all the space that is nearer to it than to any other atom, so a vacancy's is shared among its neighbours. The parts by angular momentum are those within its PAW sphere, which misses much of a diffuse orbital and can take in some of a neighbour's. Places are in Å from the defect's middle. They and the axes are in the Cartesian frame of the primitive cell below. A small v is a vacancy.", "notes": ["In HSE06 20% of the net spin lies on the half of the cell's atoms that are furthest from the defect and from its main spins, so its couplings probably depend on the cell's size."], "structure_in_HSE06": {"in_words": "One S lies on a 4-fold site of Si, with 3 Si at 2.38 to 2.39 Å and 1 In at 2.69 Å. One In lies on a 4-fold site of Si, with 3 Si at 2.52 Å and 1 S at 2.69 Å. Those two atoms are 2.69 Å apart.", "atoms_as_element_x_y_z_spin": ["S -0.78 -0.78 0.78 0.04", "In 0.78 0.78 -0.78 0.02", "Si -2.05 -2.04 -0.78 0.12", "Si -2.05 0.78 2.04 0.12", "Si 0.79 -2.05 2.05 0.12", "Si 2.19 2.19 0.76 0.00", "Si 2.19 -0.76 -2.19 0.00", "Si -0.76 2.19 -2.19 0.00"]}, "spin_on_all_atoms_by_element": {"HSE06": {"In": 0.02, "S": 0.04, "Si": 0.94}, "DD-PBE0": {"In": 0.02, "S": 0.04, "Si": 0.94}, "r²SCAN": {"In": 0.01, "S": 0.04, "Si": 0.95}, "PBEsol": {"In": 0.02, "S": 0.04, "Si": 0.94}, "PBEsol on the mesh": {"In": 0.02, "S": 0.05, "Si": 0.94}}, "isotopes": {"³³S": {"I": "3/2", "γ/2π_MHz/T": 3.272, "Q_barn": -0.0678, "natural_abundance_percent": 0.76, "tests_on_radicals": {"with s-like spin": {"all_electron_a_in_HSE06_MHz": 230, "VASP's_error_percent": {"HSE06": 1, "r²SCAN": -3, "PBEsol": 3}}, "with pure p spin": {"all_electron_a_in_HSE06_MHz": 34.3, "VASP's_error_percent": {"HSE06": -1, "r²SCAN": -18, "PBEsol": 18}}, "VASP's_error_in_b_in_HSE06_percent": 0}}, "¹¹⁵In": {"I": "9/2", "γ/2π_MHz/T": 9.386, "Q_barn": 0.77, "natural_abundance_percent": 95.71, "tests_on_radicals": {"with s-like spin": {"all_electron_a_in_HSE06_MHz": 3007, "VASP's_error_percent": {"HSE06": -1, "r²SCAN": 1, "PBEsol": 4}}, "with pure p spin": {"all_electron_a_in_HSE06_MHz": -489, "VASP's_error_percent": {"HSE06": 8, "r²SCAN": 53, "PBEsol": 2}}, "VASP's_error_in_b_in_HSE06_percent": 2}}, "²⁹Si": {"I": "1/2", "γ/2π_MHz/T": -8.465, "natural_abundance_percent": 4.6832, "tests_on_radicals": {"with s-like spin": {"all_electron_a_in_HSE06_MHz": -416, "VASP's_error_percent": {"HSE06": 1, "r²SCAN": -5, "PBEsol": 2}}, "with pure p spin": {"all_electron_a_in_HSE06_MHz": -145, "VASP's_error_percent": {"HSE06": 3, "r²SCAN": -15, "PBEsol": 8}}, "VASP's_error_in_b_in_HSE06_percent": -1}}}, "about_the_shells": "No symmetry was imposed on the runs. The approximate point group has those of the crystal's operations that keep the nearby atoms within 0.07 Å (0.2 Å in a flexible network, if its bonds match), and the main spins and their couplings within 15%, in HSE06 or on a mesh if one was run. Spins and tensors are averaged over it, since the supercell and its k-point often have less symmetry than the defect. Where they split like nuclei by more than that, the group found is too low. A shell is the nuclei of one element that lie about as far from the defect's middle and whose principal values match within about 5% of the largest, by symmetry or by chance. Its values are their mean, and its place, neighbours and axis are those of one of them. Only the defect's own atoms, those with the most spin and the most strongly coupled are given, and none that lies nearly as close to the defect's image in the next cell. The values are for one frozen structure, whose spin can be gathered on fewer atoms than ESR finds. A real centre that hops or tunnels between like distortions shows their average, and one on another of the host's sites may differ.", "approximate_point_group": "C3v", "shells": [{"nucleus": "³³S", "count": 1, "role": "the defect's own", "place_Å": "-0.78 -0.78 0.78", "from_the_nearest_atom_with_the_most_spin_Å": 2.38, "neighbours": "3 Si at 2.38 to 2.39 Å and 1 In at 2.69 Å", "spin_on_each_atom": {"HSE06": 0.044, "DD-PBE0": 0.045, "r²SCAN": 0.039, "PBEsol": 0.044, "PBEsol on the mesh": 0.046}, "spin_in_its_sphere_in_HSE06": {"s": 0.044, "p": -0.012, "d": 0.003}, "isotropic_a_MHz": {"HSE06": 249, "DD-PBE0": 225, "r²SCAN": 231, "PBEsol": 191, "PBEsol on the mesh": 189}, "axial_b_MHz": {"HSE06": 2.71, "DD-PBE0": 2.05, "r²SCAN": 2.94, "PBEsol": 1.22, "PBEsol on the mesh": 1.26}, "principal_values_in_HSE06_MHz": [254, 246, 246], "axis_of_b_in_HSE06": "0.58 0.58 -0.58", "quadrupole_coupling_eQVzz/h_MHz": {"HSE06": 16.0, "DD-PBE0": 15.6, "r²SCAN": 16.0, "PBEsol": 14.7, "PBEsol on the mesh": 14.5}, "η_in_HSE06": 0.0}, {"nucleus": "¹¹⁵In", "count": 1, "role": "the defect's own", "place_Å": "0.78 0.78 -0.78", "from_the_nearest_atom_with_the_most_spin_Å": 3.99, "neighbours": "3 Si at 2.52 Å and 1 S at 2.69 Å", "spin_on_each_atom": {"HSE06": 0.018, "DD-PBE0": 0.018, "r²SCAN": 0.015, "PBEsol": 0.018, "PBEsol on the mesh": 0.017}, "spin_in_its_sphere_in_HSE06": {"s": 0.001, "p": 0.01}, "isotropic_a_MHz": {"HSE06": 14.1, "DD-PBE0": 14.7, "r²SCAN": 22.3, "PBEsol on the mesh": 17.3}, "axial_b_MHz": {"HSE06": 5.62, "DD-PBE0": 5.8, "r²SCAN": 4.91, "PBEsol": 6.12, "PBEsol on the mesh": 5.51}, "principal_values_in_HSE06_MHz": [25.4, 8.5, 8.5], "axis_of_b_in_HSE06": "0.58 0.58 -0.58"}, {"nucleus": "²⁹Si", "count": 3, "role": "the one with the most spin in HSE06", "place_Å": "0.79 -2.05 2.05", "neighbours": "3 Si at 2.34 to 2.35 Å and 1 S at 2.39 Å", "spin_on_each_atom": {"HSE06": 0.118, "DD-PBE0": 0.11, "r²SCAN": 0.12, "PBEsol": 0.093, "PBEsol on the mesh": 0.094}, "spin_in_its_sphere_in_HSE06": {"s": 0.005, "p": 0.038, "d": 0.001}, "isotropic_a_MHz": {"HSE06": -37.8, "DD-PBE0": -32.1, "r²SCAN": -46.9, "PBEsol": -24.7, "PBEsol on the mesh": -32.3}, "axial_b_MHz": {"HSE06": -12.2, "DD-PBE0": -11.6, "r²SCAN": -12.4, "PBEsol": -9.77, "PBEsol on the mesh": -9.79}, "principal_values_in_HSE06_MHz": [-62.1, -25.6, -25.6], "axis_of_b_in_HSE06": "0.59 -0.57 0.57"}, {"nucleus": "²⁹Si", "count": 6, "place_Å": "-1.99 -4.70 -3.45", "from_the_nearest_atom_with_the_most_spin_Å": 3.76, "neighbours": "4 Si at 2.35 to 2.37 Å", "spin_on_each_atom": {"HSE06": 0.015, "DD-PBE0": 0.015, "r²SCAN": 0.014, "PBEsol": 0.014, "PBEsol on the mesh": 0.013}, "spin_in_its_sphere_in_HSE06": {"s": 0.002, "p": 0.002, "d": 0.001}, "isotropic_a_MHz": {"HSE06": -18.8, "DD-PBE0": -17.8, "r²SCAN": -18.5, "PBEsol": -15.8, "PBEsol on the mesh": -13.2}, "axial_b_MHz": {"HSE06": -0.97, "DD-PBE0": -0.91, "r²SCAN": -1.02, "PBEsol": -0.79, "PBEsol on the mesh": -0.65}, "principal_values_in_HSE06_MHz": [-20.7, -18.4, -17.3], "axis_of_b_in_HSE06": "0.91 0.17 0.36"}, {"nucleus": "²⁹Si", "count": 6, "place_Å": "-0.62 4.82 6.07", "from_the_nearest_atom_with_the_most_spin_Å": 5.87, "neighbours": "4 Si at 2.36 to 2.37 Å", "spin_on_each_atom": {"HSE06": 0.009, "DD-PBE0": 0.009, "r²SCAN": 0.009, "PBEsol": 0.008, "PBEsol on the mesh": 0.009}, "spin_in_its_sphere_in_HSE06": {"s": 0.002, "p": 0.002}, "isotropic_a_MHz": {"HSE06": -19.5, "DD-PBE0": -19.3, "r²SCAN": -19.2, "PBEsol": -20.2, "PBEsol on the mesh": -16.6}, "axial_b_MHz": {"HSE06": -0.57, "DD-PBE0": -0.55, "r²SCAN": -0.6, "PBEsol": -0.46, "PBEsol on the mesh": -0.54}, "principal_values_in_HSE06_MHz": [-20.6, -19.1, -18.8], "axis_of_b_in_HSE06": "0.79 0.42 0.45"}, {"nucleus": "²⁹Si", "count": 3, "place_Å": "-6.07 -6.07 0.63", "from_the_nearest_atom_with_the_most_spin_Å": 5.86, "neighbours": "4 Si at 2.35 to 2.36 Å", "spin_on_each_atom": {"HSE06": 0.004, "DD-PBE0": 0.004, "r²SCAN": 0.005, "PBEsol": 0.005, "PBEsol on the mesh": 0.005}, "spin_in_its_sphere_in_HSE06": {"s": 0.002, "p": 0.001}, "isotropic_a_MHz": {"DD-PBE0": -16.9, "PBEsol": -18.8, "PBEsol on the mesh": -14.7}, "axial_b_MHz": {"HSE06": -0.29, "DD-PBE0": -0.29, "r²SCAN": -0.31, "PBEsol": -0.28, "PBEsol on the mesh": -0.28}, "principal_values_in_HSE06_MHz": [-17.0, -16.1, -16.0], "axis_of_b_in_HSE06": "0.65 0.65 -0.39"}, {"nucleus": "²⁹Si", "count": 3, "place_Å": "-4.72 0.74 -0.74", "from_the_nearest_atom_with_the_most_spin_Å": 3.86, "neighbours": "4 Si at 2.35 to 2.36 Å", "spin_on_each_atom": {"HSE06": 0.008, "DD-PBE0": 0.008, "r²SCAN": 0.009, "PBEsol": 0.009, "PBEsol on the mesh": 0.009}, "spin_in_its_sphere_in_HSE06": {"s": 0.001, "p": 0.001}, "isotropic_a_MHz": {"HSE06": -13.4, "DD-PBE0": -12.3, "r²SCAN": -13.9, "PBEsol": -10.7, "PBEsol on the mesh": -10.9}, "axial_b_MHz": {"HSE06": -0.65, "DD-PBE0": -0.62, "r²SCAN": -0.74, "PBEsol": -0.58, "PBEsol on the mesh": -0.64}, "principal_values_in_HSE06_MHz": [-14.7, -12.9, -12.6], "axis_of_b_in_HSE06": "0.78 0.44 -0.44"}, {"nucleus": "²⁹Si", "count": 3, "place_Å": "-0.62 -6.07 0.62", "from_the_nearest_atom_with_the_most_spin_Å": 4.49, "neighbours": "4 Si at 2.36 Å", "spin_on_each_atom": {"HSE06": 0.001, "DD-PBE0": 0.001, "r²SCAN": 0.001, "PBEsol": 0.002, "PBEsol on the mesh": 0.002}, "spin_in_its_sphere_in_HSE06": {"s": 0.001}, "isotropic_a_MHz": {"HSE06": -7.71, "DD-PBE0": -8.46, "r²SCAN": -7.98, "PBEsol": -11.3, "PBEsol on the mesh": -9.42}, "axial_b_MHz": {"HSE06": 0.05, "DD-PBE0": 0.04, "r²SCAN": 0.06, "PBEsol": 0.03, "PBEsol on the mesh": 0.04}, "principal_values_in_HSE06_MHz": [-7.79, -7.73, -7.62]}], "agreement_between_methods": {"about": "Each is against HSE06. The overlap is 1 − Σ|s − s′|/Σ(|s| + |s′|) over all atoms, and is 1 where their spins are the same. The counts and the mean are over the shells above that have a principal value of 5 MHz or more in HSE06, and the mean is of the changes' sizes, in the principal value whose axis lies nearest to that of HSE06's largest.", "DD-PBE0": {"overlap_of_the_atoms'_spins": 0.97, "shells_with_the_same_sign_of_a": "8 of 8", "same_strongest_shell": true, "mean_change_in_the_largest_principal_value_percent": 6}, "r²SCAN": {"overlap_of_the_atoms'_spins": 0.97, "shells_with_the_same_sign_of_a": "8 of 8", "same_strongest_shell": true, "mean_change_in_the_largest_principal_value_percent": 7}, "PBEsol": {"overlap_of_the_atoms'_spins": 0.92, "shells_with_the_same_sign_of_a": "8 of 8", "same_strongest_shell": true, "mean_change_in_the_largest_principal_value_percent": 20}}, "host_crystal": {"space_group": "Fd-3m", "primitive_cell_Å": ["0.0000 2.7221 -2.7221", "-2.7221 -2.7221 0.0000", "0.0000 2.7221 2.7221"], "supercell_matrix": [[-3, -6, -3], [-3, 0, 3], [-3, 0, -3]], "nearest_image_Å": 16.3}, "run_times": ["a rough start in PBEsol or PBEsol+U, an HSE06 relaxation, and the couplings in HSE06 and then in the three other methods, and in PBEsol on a mesh, in VASP (216 atoms): 4,686 s on 32 vCPUs (Intel Xeon)."]}